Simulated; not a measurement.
{"formula": "BaSrBr4", "space_group": "R-3m", "property": "Bader charges", "method": {"name": "r²SCAN+rVV10, with Bader's analysis of the density", "program": "our DFT code", "known_error": "In our tests on over 100 crystals, our DFT code's and VASP's mean charges of an element differed by 0.01 e in the median, and by about 0.3 e at most, in perchlorates, where our DFT code's match a calculation with all the electrons."}, "notes": ["A Bader charge is not an oxidation state: in a salt it's usually smaller, and in an alloy it also counts how the atoms share the space.", "Our own script averages the atoms' charges, and gives any maximum of the density on a bond between two like atoms of a non-metal or metalloid to those atoms.", "The remaining notes are on the crystal's structure and ground state.", "The gap of a halide in r²SCAN+rVV10 is typically 25 to 35% too narrow, by our tests."], "values": {"mean_charges_e": {"Ba": 1.58, "Sr": 1.63, "Br": -0.8}, "mean_basin_volumes_Å3": {"Ba": 27.2, "Sr": 20.0, "Br": 39.3}}, "structure": {"cell": {"a": 5.318, "c": 25.943}, "sites": [["Ba", "3a", 0, 0, 0], ["Sr", "3b", 0, 0, 0.5], ["Br", "6c", 0, 0, 0.1284], ["Br", "6c", 0, 0, 0.3784]], "relaxed_in": "r²SCAN+rVV10", "starting_structure": "a calculated one from the Alexandria database"}, "ground_state": {"method": "r²SCAN+rVV10", "program": "our DFT code", "energy_above_hull_meV_per_atom": 30, "magnetic_order": "none"}, "notes_on_the_results": {"notes": ["The basins leave out 4% of the cell, where the density is under 0.001 electrons per bohr³."]}, "run_times": {"this_property": ["Our DFT code, r²SCAN+rVV10 single point with Bader charges (6 atoms, 196 k-points): 17 s on 4 vCPUs (Intel Xeon)."]}}